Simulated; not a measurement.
{"formula": "Co4Si", "space_group": "P-1", "property": "plasma frequency and Fermi velocity", "method": {"name": "r²SCAN", "program": "The DFT code and BoltzTraP2 26.3.1", "known_error": "In our tests on 28 metals, its plasma frequencies missed the measured ones by 13% in the median and were mostly too high, most of all in the magnets Fe and FeSn, at 1.7 and 2.6 times the measured."}, "notes": ["BoltzTraP2 interpolated the bands from 12471 irreducible k-points. The sums over the Fermi surface are at 300 K, without spin–orbit coupling. The plasma frequency is Drude's, unscreened. All electrons are taken to have one mean free path λ, which isn't calculated. Correlations that make electrons heavier are left out.", "These are the figures of the magnetic order that is given, and can change much with that order.", "The remaining notes are on the crystal's structure and ground state.", "r²SCAN puts the magnetic metals Cr, Fe and Co too low in energy beside many of their compounds, so one that has been made can seem unstable, most of all where that element is among its competing phases.", "r²SCAN can give a metal moments that are too large, or that the real one lacks, and can choose the wrong order."], "structure": {"cell": {"a": 4.305, "b": 6.491, "c": 8.39, "alpha": 104.85, "beta": 90.12, "gamma": 109.36}, "sites": [["Co", "2i", 0.004, 0.349, 0.374], ["Co", "2i", 0.0875, 0.8554, 0.1241], ["Co", "2i", 0.1135, 0.5452, 0.8751], ["Co", "2i", 0.195, 0.0522, 0.6206], ["Co", "2i", 0.2192, 0.7524, 0.3776], ["Co", "2i", 0.2916, 0.2592, 0.1215], ["Co", "2i", 0.3131, 0.95, 0.8768], ["Co", "2i", 0.389, 0.4473, 0.6245], ["Si", "2i", 0.402, 0.1534, 0.3665], ["Si", "2i", 0.4874, 0.6583, 0.1281]], "relaxed_in": "r²SCAN", "starting_structure": "a calculated one from the Alexandria database"}, "values": {"plasma_frequency_eV": 4.36, "rms_fermi_velocity_1e5_m_per_s": 3.31, "resistivity_times_mean_free_path_1e-16_ohm_m2": 13.2, "lowest_plasma_frequency_eV": 4.23, "highest_plasma_frequency_eV": 4.59, "resistivity_times_mean_free_path_along_best_axis_1e-16_ohm_m2": 11.6, "resistivity_times_mean_free_path_along_worst_axis_1e-16_ohm_m2": 14.7, "spin_polarisation_of_current_percent": 87}, "ground_state": {"method": "r²SCAN", "program": "dft", "energy_above_hull_meV_per_atom": 73, "magnetic_order": "ferromagnetic"}, "notes_on_the_results": {"notes": ["The plasma frequency is 4.59 eV at 7° from c, 4.26 at 15° from the normal to the bc plane and 4.23 at 17° from b, with a root mean square of 4.36.", "The resistivity times λ is 11.6 × 10⁻¹⁶ Ω m² at 11° from c, 13.8 at 11° from the normal to the bc plane and 14.7 at 13° from b, with a harmonic mean of 13.2.", "The mean plasma frequency is 4.21 eV for the majority spin and 1.13 eV for the minority spin, which add in squares. In these sums the two spins have 0.16 and 0.55 states per eV and atom, with root-mean-square velocities of 6.79 and 0.97 × 10⁵ m/s. With one relaxation time, the current's spin polarisation is 87%, in favour of the majority spin."]}, "run_times": {"this_property": ["r²SCAN single point with band energies, 89 runs (20 atoms, 480 k-points, spin-polarised): from 91 s (bands at 160 k-points) to 4.1 min (bands at 240 k-points) on 16 vCPUs, summing to 3.1 h.", "BoltzTraP2, band interpolation and Boltzmann transport, 3 runs (20 atoms): from 12 s (26 bands, 190 irreducible k-points) to 33 s (27 bands, 1,472 irreducible k-points) on 4 vCPUs (AMD EPYC), summing to 61 s.", "BoltzTraP2, band interpolation and Boltzmann transport, 2 runs (20 atoms, 28 bands): 64 s (4,204 irreducible k-points) and 4.8 min (12,471 irreducible k-points) on 32 vCPUs (AMD EPYC).", "Together these used 53 vCPU-hours."]}}